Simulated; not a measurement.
{"formula": "Cr2N", "space_group": "P-31m", "property": "thermal expansion", "method": {"name": "the quasi-harmonic approximation to first order (Grüneisen's relation), by finite displacements in r²SCAN", "program": "The DFT code for the forces and stresses, with our own scripts for the phonons and their sums", "known_error": "In our test of r²SCAN on 24 metals, mostly elements, the mean coefficient near 300 K was typically 10% from the measured one, and nine in ten were within 27%, while along an axis r²SCAN and PBEsol differed by up to 7 × 10⁻⁶/K in seven metals, and by 17 in a layered one."}, "notes": ["The phonons are frozen waves at one special wavevector, in a supercell of 18 atoms, with the crystal pulled and pushed by up to 0.8%.", "The modes and the stiffness are kept as at 0 K, so above 300 K a real crystal's coefficient usually rises further than these do.", "The full quasi-harmonic approximation, which lets the crystal soften as it swells and here, as a simplification, takes each frequency as a straight line in the strain, is no surer than the first order.", "In our test, a finer set of wavevectors typically moved the Grüneisen parameter of a group of modes by under 0.1, but by up to 0.4, and its mean frequency by up to 6%.", "The listed modes are at the volume of 0 K, and their Grüneisen parameters are for pressure from all sides. A single mode's is less sure than a group's, above all at a low frequency.", "In a metal the axes are much less sure than their mean.", "Left out are defects, melting and other changes of phase, and any anharmonicity beyond the modes' shift with strain.", "The spins are held in their order of 0 K at every temperature, so the change of volume as that order is lost, as in Invar, is left out too, as is their heat capacity.", "Heat's excitation of an ion's low-lying d or f levels isn't calculated, so where such levels are unequally filled the axes can be far off.", "In our test of r²SCAN on magnetic metals, the mean coefficient was 1% too high for Fe, 18% too high for Co, 19% too low for Ni (against values from memory), and 2.4 times the measured one for Cr, which is near its Néel point.", "A mean coefficient is over the directions, and at one temperature unless a range is named. The bulk moduli are Reuss's bound. Those at 0 and 300 K are the static lattice's at those temperatures' volumes, so they have only the softening that comes from swelling. The modes are grouped by frequency, and their Grüneisen parameters are weighted by heat capacity. Those, the thermal pressures and any compliances are at the volume of 0 K with zero-point motion, and the mean coefficient is the thermal pressure over three times the modulus there.", "The remaining notes are on the crystal's structure and ground state.", "A real form can lie above another if it is made at high pressure or temperature. DFT can also misrank two forms, as r²SCAN puts rutile above anatase, and hcp Co above bcc.", "r²SCAN can give a metal moments that are too large, or that the real one lacks, and can choose the wrong order.", "r²SCAN puts the magnetic metals Cr, Fe and Co too low in energy beside many of their compounds, so this crystal's energy above the hull may be too high."], "caution": "The crystal's structure or ground state is in some doubt; see the notes after the results.", "values": {"mean_linear_expansion_at_300_K_1e-6_per_K": 9.1, "expansion_by_axis_at_300_K_1e-6_per_K": {"a": 10.2, "b": 10.2, "c": 7.0}, "thermal_pressure_by_axis_at_300_K_MPa_per_K": {"a": 4.6, "b": 4.6, "c": 4.4}, "compliances_at_0_K_per_TPa": {"S11 + S12": 3.21, "S13": -1.08, "S33": 3.86}, "mean_linear_expansion_by_temperature_1e-6_per_K": {"100 K": 3.1, "200 K": 7.0, "300 K": 9.1, "400 K": 10.2, "500 K": 10.8, "700 K": 11.4, "1000 K": 11.8, "1300 K": 12.1}, "mean_linear_expansion_from_300_to_1000_K_1e-6_per_K": 11.1, "fully_quasi_harmonic_expansion_at_300_K_1e-6_per_K": 9.5, "electrons_part_of_expansion_1e-6_per_K": 0.1, "mean_gruneisen_parameter_at_300_K": 1.42, "mean_frequency_by_third_of_the_modes_cm-1": {"lowest": 179, "middle": 279, "highest": 550}, "gruneisen_parameter_by_third_of_the_modes": {"lowest": 1.1, "middle": 1.5, "highest": 1.8}, "part_of_mean_expansion_by_third_of_the_modes_1e-6_per_K": {"lowest": 2.8, "middle": 3.4, "highest": 2.8}, "thermal_pressure_at_300_K_MPa_per_K": 4.6, "zero_point_swelling_percent_of_volume": 0.91, "volume_at_300_K_Å3_per_atom": 10.41, "density_at_300_K_g_per_cm3": 6.27, "static_bulk_modulus_GPa": 176, "bulk_modulus_at_0_K_GPa": 167, "bulk_modulus_at_300_K_GPa": 163, "heat_capacity_at_constant_pressure_at_300_K_J_per_K_mol_atoms": 20.3, "specific_heat_at_300_K_J_per_g_K": 0.517, "electrons_part_of_heat_capacity_J_per_K_mol_atoms": 0.3, "calculated_wavevectors": [{"at": "M", "modes_as_cm-1_and_gruneisen_parameter": [[138, 1.0], [141, 0.8], [160, 1.2], [175, 1.82], [184, 0.86], [185, 1.07], [200, 1.21], [214, 1.16], [216, 0.89], [220, 1.07], [235, 1.93], [248, 1.03], [260, 1.65], [267, 1.47], [274, 1.48], [322, 1.76], [326, 1.36], [355, 1.59], [486, 2.02], [498, 1.99], [521, 2.04], [540, 1.94], [541, 1.95], [576, 1.36], [588, 1.62], [588, 1.87], [612, 1.71]]}]}, "measured": ["Measured: bulk modulus 275 GPa.", "Measured: bulk modulus 275 GPa (powder, synchrotron X-ray diffraction in a diamond anvil cell).", "Measured: density 6.51 g/cm³ (hexagonal, theoretical density).", "Measured: density 6.51 g/cm³ (X-ray density).", "Measured: heat capacity 69 J/(mol K) (294 K, approximate).", "Measured: heat capacity 17.3 cal/(mol K) (298 K).", "Measured: linear thermal expansion coefficient 9.41 10⁻⁶/K (293 to 1373 K).", "Measured: linear thermal expansion coefficient 9.36 10⁻⁶/K (hexagonal).", "Measured: linear thermal expansion coefficient 9.41 10⁻⁶/K (hexagonal).", "Measured: volume 9.97 Å³/atom (diffraction)."], "structure": {"cell": {"a": 4.852, "c": 4.534}, "sites": [["Cr", "6k", 0.3353, 0, 0.2454], ["N", "1a", 0, 0, 0], ["N", "2d", "1/3", "2/3", 0.5]], "relaxed_in": "r²SCAN", "starting_structure": "a measured one from the Crystallography Open Database"}, "ground_state": {"method": "r²SCAN", "program": "dft", "energy_above_hull_meV_per_atom": 138, "magnetic_order": "antiferromagnetic"}, "notes_on_the_results": {"notes": ["The wavevectors were chosen by the learned potential PET-OMat, which gives 9.6 × 10⁻⁶/K for the mean coefficient at 300 K, on a structure that the potential relaxed and DFT didn't. In our tests such a set typically missed a denser one's mean coefficient by 1%, and one time in ten by 4%, and an axis by three times as much.", "No mode at these wavevectors has a negative Grüneisen parameter.", "In DFT the crystal has no imaginary mode at the wavevectors that were calculated for these numbers, near the volume that zero-point motion gives it. The electrons are smeared by 0.25 eV, which can hide an instability that comes from states near the Fermi level. The crystal is stable throughout the zone in the learned potential PET-OMat, on a structure that the potential relaxed and DFT didn't.", "A separate calculation of its harmonic spectrum, by frozen waves, found no imaginary mode at its own wavevectors.", "The remaining notes are on the crystal's structure and ground state.", "Another structure of this formula, one built by analogy with a form of Mn₂N, in space group Pbcn, lies 11 meV per atom below the crystal.", "In its magnetic order, a distortion strains the crystal by up to 1.1% and shifts atoms by up to 0.08 Å, which is averaged out in the structure that is given."]}, "run_times": {"this_property": ["The learned potential PET-OMat, relaxation, and quasi-harmonic phonons in supercells (9-atom unit cell): 3.1 min on 4 vCPUs (AMD EPYC).", "r²SCAN single point, 62 runs (18 atoms, spin-polarised): from 21 s (336 k-points) to 69 s (150 k-points) on 16 vCPUs, summing to 40 min.", "Together these used 11 vCPU-hours."]}}